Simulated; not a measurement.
{"formula": "CdSiAs2", "space_group": "I-42d", "property": "point defect", "of": {"defect": "Al on Si's site"}, "method": {"name": "HSE06 supercell at one k-point, with the atoms held where r²SCAN left them after a search in PBEsol, and corrected for its size", "program": "VASP 6.6.1, with our DFT code for the band gap and the permittivities, and pydefect 0.10.1 for the correction", "known_error": "Only two deep acceptors' levels were checked, which were 0.06 and 0.13 eV deeper than measured."}, "notes": ["Charges from +1 to −1 were calculated, in a supercell of 48 atoms whose images lie 10.8 Å apart. There, at one mean-value k-point, away from Γ, VASP relaxed six defect structures with PBEsol, and then, with r²SCAN, the best at each charge that the defect held. A relaxation stops, often at its first step in the second functional, once it is predicted to gain under 4 meV more in the first or 8 meV in the second, and that gain is counted. One that runs out of steps may have up to 50 meV left. The size correction (after Kumagai and Oba) uses a static permittivity of 13.5 to 14.1 by axis.", "Only the nearest neighbours are listed, so longer bonds may be left out.", "A shallow level's depth isn't the hybrid's own, since the model takes its mass and permittivity from the study in r²SCAN."], "structure": {"cell": {"a": 5.918, "c": 10.937}, "sites": [["Cd", "4a", 0, 0, 0], ["Si", "4b", 0, 0, 0.5], ["As", "8d", 0.2905, 0.25, 0.125]], "relaxed_in": "r²SCAN", "starting_structure": "a calculated one from the Materials Project"}, "values": {"host_band_gap_eV": 1.43, "stable_charges": [0, -1], "transition_levels": [{"charges": "0/-1", "above_valence_band_eV": 0.02, "below_conduction_band_eV": 1.41, "kind": "shallow acceptor"}]}, "ground_state": {"method": "r²SCAN", "program": "our DFT code", "energy_above_hull_meV_per_atom": 0, "magnetic_order": "none"}, "notes_on_the_results": {"notes": ["VASP then ran HSE06 on two of the defect's structures and on the perfect cell, with the atoms held. Those are the states that were stable in r²SCAN or might become so, and the hybrid hasn't tested any other charge. The valence-band top is the perfect cell's highest level, moved by r²SCAN's step from its k-point to the true top, and the gap of 1.4 eV is HSE06's by our DFT code.", "As the Fermi level rises through the gap, the defect's charge goes from 0 to −1. (0/−1) is shallow: no deeper state of its hole was found, and a hydrogen-like model with a calculated band mass of 0.27 free-electron masses binds it by roughly 0.019 eV. No positive state was found to be stable in the gap.", "Counting from the valence-band top, the study from r²SCAN's energies, in the same gap, has (0/−1) shallow, about 0.019 eV from the valence-band top by a hydrogen-like model.", "At a charge of −1, it has 4 As at 2.42 Å, where Si had 4 As at 2.37 Å.", "The remaining notes are on the crystal's structure and ground state.", "At its size, the gap in r²SCAN is typically 20 to 40% too narrow, by our tests, and can be under half the real one."]}, "run_times": {"this_property": ["Our DFT code, r²SCAN single point (8 atoms, 75 k-points): 4 s on 4 vCPUs (AMD EPYC).", "Our DFT code, HSE06 single point with band energies (8 atoms, 75 k-points, bands at 4 k-points): 55 s on 16 vCPUs (Intel Xeon).", "Our DFT code, r²SCAN single point with band energies (8 atoms, 5×5×5 k-mesh, bands at 4 k-points): 9 s on 4 vCPUs (AMD EPYC).", "Our DFT code, r²SCAN DFPT Γ-point phonons, permittivity and Born charges with their ground state (8 atoms, 147 k-points, 147-point k-mesh for the density and further k-points of its own for the field's response): 3.1 min on 4 vCPUs (Intel Xeon 6975P-C).", "pydefect, finite-size charge corrections, 7 runs: 2 s each on 4 vCPUs, summing to 14 s.", "Its runs, timed or not, include those on the perfect crystal, and the semilocal search for the defect's structures."]}}